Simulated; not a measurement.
{"formula": "Cd5SeS4", "space_group": "R3m", "property": "piezoelectric response", "method": {"name": "r²SCAN+rVV10, from the Berry phases and stresses of strained cells, the Born charges and the vibrations at Γ, at 0 K, with the response to a field in r²SCAN", "program": "dft", "known_error": "In our tests of r²SCAN on three crystals like wurtzite, d₃₃ was 2 to 20% from the measured one, and a soft crystal's coefficients, or those whose electrons' and atoms' parts largely cancel, can be much further off."}, "notes": ["The coefficients are the independent ones of one domain, in Voigt's notation, with x along a and y in the plane of a and b. e is for a held strain, and d for a free crystal.", "The remaining notes are on the crystal's structure and ground state.", "The gap in r²SCAN+rVV10 is typically 20 to 30% too narrow, by our tests."], "values": {"largest_longitudinal_e_C_per_m2": 0.37, "largest_longitudinal_d_pC_per_N": 7.6, "largest_shear_d_pC_per_N": 13.1, "size_of_hydrostatic_d_pC_per_N": 0.1, "largest_longitudinal_g_mV_m_per_N": 89.9, "largest_thickness_coupling_k2_percent": 1.8, "largest_shear_thickness_coupling_k2_percent": 4.9, "largest_clamped_film_e31f_C_per_m2": 0.36, "largest_harvesting_figure_GPa": 1.6, "e_C_per_m2": {"e15": -0.18, "e22": -0.26, "e31": -0.17, "e33": 0.37}, "d_pC_per_N": {"d15": -7.6, "d22": -5.3, "d31": -3.8, "d33": 7.6}, "elastic_constants_GPa": {"C11": 87.8, "C12": 50.3, "C13": 45.2, "C33": 93.4, "C44": 13.3, "C14": -7.3}}, "structure": {"cell": {"a": 4.171, "c": 51.133}, "sites": [["Cd", "3a", 0, 0, 0], ["Cd", "3a", 0, 0, 0.1965], ["Cd", "3a", 0, 0, 0.3987], ["Cd", "3a", 0, 0, 0.5955], ["Cd", "3a", 0, 0, 0.7976], ["Se", "3a", 0, 0, 0.6471], ["S", "3a", 0, 0, 0.0494], ["S", "3a", 0, 0, 0.2461], ["S", "3a", 0, 0, 0.4483], ["S", "3a", 0, 0, 0.8472]], "relaxed_in": "r²SCAN+rVV10", "starting_structure": "a calculated one from the Alexandria database"}, "ground_state": {"method": "r²SCAN+rVV10", "program": "dft", "energy_above_hull_meV_per_atom": 7, "magnetic_order": "none"}, "notes_on_the_results": {"notes": ["The longitudinal e is largest in size along c, at +0.37 C/m². Of that, −0.71 comes from the electrons with the atoms held, and +1.08 from the atoms' shifts, to which the vibration at 250 cm⁻¹ (74% S and 17% Cd, by kinetic energy) gives +0.57.", "A plate's most nearly longitudinal thickness vibration has a coupling k² of up to 1.8%, with the plate's normal along c. Along it, the static permittivity with the cell held is 9.1, and the stiffness against stretching is 93 GPa. A shear thickness vibration's k² is up to 4.9%, with the normal along (x, y, z) = (0.00, 0.58, 0.81).", "In a film that its substrate holds in the plane, the transverse coefficient e₃₁,f, which is the charge on its faces for a stretch in the plane, is up to 0.36 C/m² in size, with the film's normal along (x, y, z) = (0.00, 0.94, 0.34). The harvesting figure e₃₁,f²/ε is up to 1.6 GPa, with the normal along (x, y, z) = (0.00, 0.94, 0.34), where the film's relative permittivity is 9.3.", "In size, the largest longitudinal d is 7.6 pC/N, along c. The largest voltage coefficient g of a plate with electrodes on its faces, which is d over the free crystal's permittivity, both along its normal, is 89.9 mV m/N, along c. The largest shear coefficient of any cut is 13.1 pC/N in size, with the field along (x, y, z) = (0.00, 0.58, 0.82), and the shear in a plane that contains the field. The hydrostatic coefficient, which is the polarisation that an equal pressure on all sides gives, is 0.1 pC/N in size. For a field along the polar axis, in whichever sense gives the larger result, the least of the three principal strain coefficients is −3.8 pC/N."]}, "run_times": {"this_property": ["r²SCAN+rVV10 finite-difference Γ-point phonons with their ground state (10 atoms, 121 k-points): 4.8 min on 16 vCPUs (AMD EPYC).", "r²SCAN DFPT permittivity and Born charges with their ground state (10 atoms, 121 k-points, 864-point k-mesh for the field's response in a reduced basis): 13 min on 16 vCPUs (Intel Xeon).", "r²SCAN+rVV10 single point with Berry-phase polarisation, 5 runs (10 atoms, 8×8×8 k-mesh): 73 s to 2.1 min each on 16 vCPUs, summing to 7.7 min.", "Together these used 6.7 vCPU-hours."]}}